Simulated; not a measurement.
{"formula": "CuB2O4", "space_group": "I-42d", "property": "surface energy and band edges", "of": {"face": "(2 1 1)", "terminations": ["Cu, with O at 0.34 Å beneath it as cut", "B, with B5O5 at 0.28 Å beneath it as cut"]}, "method": {"name": "r²SCAN on a slab", "program": "dft"}, "notes": ["The cut breaks 6.1 B–O (1.45 to 1.48 Å) and 6.1 Cu–O (1.90 to 1.99 Å) bonds per nm², for the two new faces together.", "The slab's two sides differ, so its energy and stress are their means, and any pair of numbers is in the order of the terminations.", "The slab is bare and stoichiometric. A learned potential (PET-OMat) chose its cut.", "The remaining notes are on the crystal's structure and ground state.", "r²SCAN can choose the wrong magnetic order, or give one to a crystal that really has none."], "caution": "Some of these results are doubtful; see the notes after them.", "structure": {"cell": {"a": 11.483, "c": 5.626}, "sites": [["Cu", "4a", 0, 0, 0], ["Cu", "8d", 0.4182, 0.25, 0.125], ["B", "8d", 0.9995, 0.25, 0.125], ["B", "16e", 0.1477, 0.6851, 0.4473], ["O", "8d", 0.2528, 0.25, 0.125], ["O", "8d", 0.5837, 0.25, 0.125], ["O", "16e", 0.0697, 0.6588, 0.2448], ["O", "16e", 0.074, 0.1879, 0.2979]], "relaxed_in": "r²SCAN", "starting_structure": "a measured one from the Crystallography Open Database", "slab": {"atoms": 210, "thickness_A": 19.0, "surface_cell": {"a": 8.59, "b": 11.71, "gamma": 103.6}}}, "values": {"mean_surface_energy_J_per_m2": null, "ionisation_energy_eV": null, "electron_affinity_eV": null}, "ground_state": {"method": "r²SCAN", "program": "dft", "energy_above_hull_meV_per_atom": 0, "magnetic_order": "ferrimagnetic", "kind_of_order_is_decided_in_this_method": false}, "notes_on_the_results": {"notes": ["As cut, the slab has an electric field inside, from a polar cut or from charge that passes between its sides, and it wasn't relaxed. Another termination of this face needn't have one. Such a field tilts a slab's levels, and makes its energy depend on its thickness. So its figures are unreliable, and none is given as a value.", "The remaining notes are on the crystal's structure and ground state.", "The magnetic order is undecided, since the lowest states are too close to rank with confidence.", "The gap depends on the order: in r²SCAN and on the same k-points, another state, with opposed spins and no net moment, has a gap that is 0.13 eV wider.", "Without a U, the gap in r²SCAN of a compound with moments on an open d shell can be several times too narrow."], "on_the_method": {"known_error": "None applies, since it gives no value."}}, "run_times": {"this_property": ["The learned potential PET-OMat, first guess at the structure, which DFT may not use (42 atoms): 15 s on 4 vCPUs (AMD EPYC).", "The learned potential PET-OMat, screening and relaxations of candidate slabs, 9 runs: from 9 s (at most 96 atoms) to 9.4 min (at most 200 atoms, 8 faces) on 16 vCPUs (AMD EPYC), summing to 29 min.", "r²SCAN single point, 20 runs (spin-polarised): from 24 s (42 atoms, 32 k-points) to 8.1 min (210 atoms, 8 k-points, cell with vacuum) on 16 vCPUs (AMD EPYC), summing to 72 min.", "r²SCAN single point, 5 runs (spin-polarised, cell with vacuum): from 11 min to 27 min (both of those: 252 atoms, 25 k-points) on 32 vCPUs, summing to 76 min.", "r²SCAN relaxation in a fixed cell, 2 runs (spin-polarised, cell with vacuum, 5 steps): 56 s (84 atoms, 6 k-points) and 2.8 min (126 atoms, 12 k-points) on 16 vCPUs (AMD EPYC).", "r²SCAN single point with band energies, 2 runs (spin-polarised): 13 s (42 atoms, 24 k-points, bands at 1 k-point) and 6.4 min (126 atoms, 20 k-points, bands at 29 k-points, cell with vacuum) on 16 vCPUs (AMD EPYC).", "HSE06 single point with band energies (42 atoms, 24 k-points, bands at 3 k-points, spin-polarised): 3.0 min on 16 vCPUs (AMD EPYC).", "HSE06 single point (84 atoms, 6 k-points, spin-polarised, cell with vacuum): 4.2 min on 16 vCPUs (AMD EPYC).", "Together these used 72 vCPU-hours.", "These runs were for 7 cuts of its faces together."]}}